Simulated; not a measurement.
{"formula": "NaRh2O4", "space_group": "Pnma", "property": "band gap", "method": {"name": "HSE06, without phonons or spin–orbit coupling", "program": "dft", "known_error": "We have no test on such magnets, and in our tests on 44 magnetic insulators of 3d metals HSE06 missed the measured gap by 0.7 eV on average."}, "notes": ["In our tests on eight semiconductors of Ru or Ir, HSE06's gaps were 0.3 eV wider than measured on average, and r²SCAN's were the nearer in six.", "An atomic sphere holds only a third to three quarters of a 4d or 5d ion's spin.", "Coordinates of k are in the reciprocal axes of the conventional cell.", "The remaining notes are on the crystal's structure and ground state.", "Without a U, r²SCAN can turn an insulating oxide or halide with moments into a metal.", "r²SCAN can give a metal moments that are too large, or that the real one lacks, and can choose the wrong order."], "caution": "Some of these results are doubtful; see the notes after them.", "values": {"band_gap_eV": 0.17, "gap_type": "direct", "valence_top_at": "Γ", "conduction_bottom_at": "Γ", "least_direct_gap_eV": 0.17, "sizes_of_the_largest_moments_within_atomic_spheres_μB": {"Rh": 0.29, "O": 0.27}}, "structure": {"cell": {"a": 8.992, "b": 3.053, "c": 10.681}, "sites": [["Na", "4c", 0.2379, 0.25, 0.1563], ["Rh", "4c", 0.0563, 0.25, 0.383], ["Rh", "4c", 0.0869, 0.25, 0.8975], ["O", "4c", 0.0829, 0.25, 0.5704], ["O", "4c", 0.3028, 0.25, 0.8377], ["O", "4c", 0.3829, 0.25, 0.521], ["O", "4c", 0.4683, 0.25, 0.2882]], "relaxed_in": "r²SCAN", "starting_structure": "a measured one from the Crystallography Open Database"}, "ground_state": {"method": "r²SCAN", "program": "dft", "energy_above_hull_meV_per_atom": 0, "band_gap_eV": 0.0, "magnetic_order": "ferromagnetic", "kind_of_order_is_decided_in_this_method": false}, "notes_on_the_results": {"notes": ["Both edges belong to the minority spin.", "The conduction bands are as low at a point near k = (0, 0.11, 0), to within 0.01 eV.", "HSE06 can hold up moments and open a false gap in a compound of a 4d or 5d metal that is really a metal, as many ruthenates and molybdates are.", "The remaining notes are on the crystal's structure and ground state.", "Learned potentials relaxed some other structures of this formula and put them higher, and DFT didn't calculate them, so one may still be lower.", "The magnetic order is undecided, since the lowest states are too close to rank with confidence."]}, "run_times": {"this_property": ["HSE06 single point with band energies, 3 runs (28 atoms, 81 k-points, spin-polarised): from 1.8 min (bands at 7 k-points) to 2.2 min (bands at 17 k-points) on 32 vCPUs (AMD EPYC), summing to 6.1 min.", "PBEsol+U single point, 6 runs (28 atoms, 12 k-points, spin-polarised): 11 to 24 s each on 4 vCPUs (AMD EPYC), summing to 1.9 min.", "PBEsol+U search for the lowest filling of the orbitals (28 atoms, 12 k-points, spin-polarised, light settings): 41 s on 4 vCPUs (AMD EPYC).", "Together these used 3.4 vCPU-hours."]}}